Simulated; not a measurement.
{"material": "amorphous SiO₂/largely crystalline HfO₂ with an oxide layer of 75% Pa and 25% In", "family": "dipole layers between amorphous silica and largely crystalline hafnia", "design": {"dopant": "In", "codopant": "Pa", "share": 75}, "added_cations_1e14_per_cm2": {"In": 1.81, "Pa": 5.44}, "method": "Learned potentials made this structure. NEP89 quenched the two films, and PET-MAD relaxed them, and then, with every mass set to 25 u, melted the middle of the stack at 5000 K, held it at 3200 K for 4.5 ps, cooled it to 1400 K in 9 ps and then to 100 K, and relaxed it. r²SCAN at 500 eV (PAW, Γ point, dipole correction) then relaxed it for up to 12 steps, towards 0.12 eV/Å. Atoms tagged 0 stayed where the potentials put them, and those tagged 2 moved as one body. The undoped stacks' and crystalline oxides' values were calculated beforehand in the DFT code, with the same PAW files. A threshold shift is the vacuum step of a blank, which is the same stack with a layer of HfO₂, less this stack's.", "check_against_measurements": "This method missed its check: for six elements, differences between mean shifts were 0.32 V off, where 0.25 was allowed and predicting no change gives 0.44. That supports a large change's direction, and not its size. The other quantities are unchecked. No measured shift was compared for In. No measured shift was compared for Pa.", "limits": "There is no silicon channel, gate metal or fixed charge, and the layer was put at the interface by hand. The potentials have no explicit long-range electrostatics. PET-MAD's energies favour large dipoles more than r²SCAN's do, so it probably exaggerates differences between layers. The slab's free faces can set its gap. The melt's height is fixed by an assumed volume for each oxide, which the added thickness mostly repeats.", "note": "This is one small glass. Its step scatters from glass to glass by 0.6 to 1.2 V, depending on the layer, so only the mean of many is a prediction. A state's shares are as the DFT code divides it among the atoms, and another division would give other shares.", "zero_of_the_shifts": "The blank only adds HfO₂ to HfO₂, which should shift nothing, yet its vacuum step lies 0.26 ± 0.05 V from that of the stack with no layer, for an unknown cause. So the zero of these shifts is unsure by about that much, and those from the blank were mostly more negative than the measured ones. This layer's mean shift is negative from the blank and positive from the stack with no layer, so the calculation doesn't show which way it moves a threshold.", "threshold_shift_of_all_cells_V": {"mean": -0.176, "standard_error": 0.06, "cells": 127, "mean_from_the_stack_with_no_layer": 0.085}, "r2SCAN": {"vacuum_step_hafnia_less_silica_eV": -1.223, "slab_gap_eV": 2.948, "highest_filled_state_shares": {"Si": 0.0, "O": 0.9, "Hf": 0.03, "Pa": 0.06, "In": 0.0}, "lowest_empty_state_shares": {"Si": 0.0, "O": 0.1, "Hf": 0.0, "Pa": 0.89, "In": 0.0}, "threshold_shift_V": -0.378, "largest_force_left_eV_per_angstrom": 0.062, "dopants": {"In": {"effective_coordination_number": 4.41, "oxygen_bond_angstrom": 2.11, "share_of_its_oxygens_on_Si": 0.4, "share_of_its_oxygens_on_Hf": 0.3}, "Pa": {"effective_coordination_number": 5.21, "oxygen_bond_angstrom": 2.156, "share_of_its_oxygens_on_Si": 0.29, "share_of_its_oxygens_on_Hf": 0.54}}, "Si_O_Si_bridges": 42, "oxygens_on_one_Si": 12, "O_O_bonds": 0}, "structure_from_the_learned_potentials": {"cell_angstrom": [10.5, 10.5, 30.0], "elements": "Si Si Si Si O Si O O O O O O O O Si O Si O O O O Si Si O Si O Si Si O Si O Si O O Si O O Si Si O Si O O O Si O Si O O O O O O O O Si O O O Si O O O O O O Si O O O Si O O O O Hf Hf Hf O O Hf O Hf O Hf O O Hf O O Hf Hf O O Hf Hf O O Hf Hf O O O O Hf O O Hf O Hf O O Hf O O O O O O O Hf O O O O Hf Hf O O O O O Hf Hf O O O O O O O O Hf Hf O O O O Pa In O O In O O O O O O O O O Pa Pa O O Pa O Pa Pa", "tags": "10110101010010101001100110010000001010010001110011011111001011010101111012222222211112211112212111111122111221212121221211121121221112221212222211111111111111111111111111", "positions_angstrom": [[7.238, 5.5, 14.207], [0.029, 0.477, 6.433], [5.192, 1.196, 11.256], [1.342, 1.104, 10.082], [0.359, 4.674, 5.794], [9.544, 2.728, 11.153], [9.82, 3.483, 7.816], [0.308, 2.314, 10.287], [0.684, 6.24, 8.003], [6.675, 0.731, 11.672], [0.181, 1.954, 5.781], [3.672, 9.9, 8.085], [0.122, 7.516, 10.178], [10.15, 7.222, 5.805], [4.601, 3.862, 9.709], [7.643, 7.976, 5.883], [10.348, 6.121, 9.365], [6.54, 6.491, 7.681], [8.519, 3.264, 5.513], [4.664, 10.451, 10.365], [2.625, 8.808, 10.277], [5.299, 6.483, 8.692], [2.772, 0.63, 7.484], [2.424, 6.284, 19.031], [8.105, 0.056, 11.473], [7.267, 3.893, 7.735], [9.726, 9.904, 8.954], [2.007, 4.988, 11.029], [4.418, 3.445, 8.184], [9.18, 8.419, 6.309], [9.658, 9.838, 5.633], [4.358, 3.107, 6.614], [4.987, 6.878, 5.602], [2.139, 1.494, 8.712], [4.703, 6.695, 14.999], [1.559, 10.446, 6.641], [0.412, 1.867, 16.623], [0.732, 6.16, 6.373], [6.57, 6.749, 6.092], [5.044, 7.959, 9.39], [3.713, 6.039, 6.265], [9.44, 8.628, 7.928], [3.912, 6.239, 7.869], [5.287, 2.616, 10.464], [4.01, 9.225, 9.541], [1.898, 4.353, 12.502], [8.556, 4.02, 8.69], [9.779, 0.637, 7.877], [4.369, 1.458, 12.608], [4.317, 5.587, 16.201], [2.232, 6.563, 5.872], [4.986, 9.27, 18.105], [5.454, 5.264, 9.764], [0.878, 8.385, 12.478], [8.416, 3.23, 10.098], [1.5, 7.916, 11.056], [7.074, 5.351, 5.442], [8.817, 5.601, 9.013], [9.71, 3.632, 12.476], [9.993, 3.36, 6.204], [7.572, 5.817, 15.814], [2.154, 1.019, 11.441], [3.708, 4.437, 5.917], [0.539, 10.18, 9.856], [3.584, 1.677, 6.525], [0.542, 4.964, 10.292], [7.146, 3.866, 6.11], [3.112, 4.143, 10.25], [2.362, 6.541, 11.215], [8.456, 10.098, 9.958], [2.848, 0.951, 12.93], [5.812, 2.971, 5.88], [1.082, 2.638, 20.252], [0.605, 6.583, 24.505], [7.608, 6.583, 24.498], [4.108, 10.464, 23.028], [5.857, 2.629, 24.128], [7.607, 10.466, 23.029], [5.857, 4.099, 22.735], [9.36, 6.628, 22.542], [9.356, 2.628, 24.135], [5.805, 6.508, 18.368], [9.386, 9.647, 19.844], [5.612, 4.139, 19.412], [5.852, 9.796, 19.847], [5.859, 6.627, 22.542], [9.358, 4.1, 22.744], [2.146, 8.713, 14.688], [5.78, 6.148, 13.916], [9.158, 1.11, 18.934], [3.07, 9.43, 17.777], [7.608, 5.214, 23.025], [7.603, 3.776, 24.555], [2.345, 9.173, 19.691], [0.608, 5.216, 23.031], [5.75, 2.447, 20.567], [4.401, 2.483, 16.252], [3.331, 7.125, 14.291], [2.308, 5.78, 17.029], [2.363, 0.938, 20.328], [8.431, 8.678, 15.784], [3.874, 5.405, 20.964], [2.354, 1.38, 22.545], [2.356, 9.352, 22.744], [9.484, 2.308, 20.446], [0.414, 0.201, 20.877], [4.691, 7.861, 20.45], [0.605, 10.466, 23.031], [5.859, 1.376, 22.545], [5.717, 6.019, 20.275], [2.354, 6.631, 22.547], [2.043, 4.33, 15.466], [4.107, 5.215, 23.026], [7.585, 5.676, 20.926], [4.109, 6.581, 24.501], [2.726, 10.273, 15.971], [9.356, 9.351, 22.739], [4.108, 3.774, 24.553], [3.631, 2.668, 20.518], [5.858, 9.349, 22.738], [2.374, 4.182, 20.01], [7.652, 10.083, 20.927], [0.304, 5.448, 17.073], [0.607, 1.334, 24.506], [4.219, 0.099, 20.932], [9.457, 6.063, 20.255], [2.357, 2.628, 24.131], [9.492, 4.092, 19.399], [7.606, 9.025, 24.555], [0.604, 9.026, 24.556], [0.782, 5.332, 20.926], [2.112, 1.869, 14.04], [2.742, 7.449, 20.575], [2.356, 7.879, 24.132], [4.108, 9.023, 24.555], [0.608, 3.776, 24.558], [10.476, 9.55, 17.959], [7.608, 1.334, 24.504], [2.378, 7.82, 16.716], [4.106, 1.332, 24.5], [2.357, 4.101, 22.742], [9.357, 1.38, 22.548], [5.858, 7.877, 24.128], [9.356, 7.878, 24.128], [7.295, 3.463, 17.205], [9.606, 3.793, 15.155], [0.556, 6.916, 14.65], [10.165, 7.886, 20.206], [9.5, 0.142, 16.665], [8.399, 2.528, 13.884], [2.937, 9.91, 13.357], [5.464, 7.928, 15.74], [5.266, 4.014, 17.34], [5.993, 1.134, 19.207], [7.035, 3.957, 13.84], [7.648, 2.786, 20.959], [7.683, 9.168, 18.584], [8.562, 6.398, 18.373], [2.67, 0.917, 18.347], [2.771, 3.973, 18.035], [8.424, 1.027, 15.212], [8.351, 9.376, 12.52], [9.002, 4.455, 17.266], [9.51, 8.195, 13.866], [0.231, 9.635, 14.891], [9.032, 1.351, 11.948], [2.451, 2.07, 16.281], [8.5, 6.271, 13.462], [0.587, 4.741, 14.057], [7.049, 7.648, 17.151]]}, "structure_after_r2SCAN": {"cell_angstrom": [10.5, 10.5, 30.0], "elements": "Si Si Si Si O Si O O O O O O O O Si O Si O O O O Si Si O Si O Si Si O Si O Si O O Si O O Si Si O Si O O O Si O Si O O O O O O O O Si O O O Si O O O O O O Si O O O Si O O O O Hf Hf Hf O O Hf O Hf O Hf O O Hf O O Hf Hf O O Hf Hf O O Hf Hf O O O O Hf O O Hf O Hf O O Hf O O O O O O O Hf O O O O Hf Hf O O O O O Hf Hf O O O O O O O O Hf Hf O O O O Pa In O O In O O O O O O O O O Pa Pa O O Pa O Pa Pa", "tags": "10110101010010101001100110010000001010010001110011011111001011010101111012222222211112211112212111111122111221212121221211121121221112221212222211111111111111111111111111", "positions_angstrom": [[7.279, 5.24, 14.143], [0.029, 0.477, 6.433], [5.246, 1.165, 11.238], [1.347, 1.069, 10.071], [0.359, 4.674, 5.794], [9.551, 2.679, 11.151], [9.82, 3.483, 7.816], [0.313, 2.271, 10.283], [0.684, 6.24, 8.003], [6.698, 0.639, 11.715], [0.181, 1.954, 5.781], [3.672, 9.9, 8.085], [0.148, 7.467, 10.201], [10.15, 7.222, 5.805], [4.642, 3.83, 9.713], [7.643, 7.976, 5.883], [10.363, 6.086, 9.367], [6.54, 6.491, 7.681], [8.519, 3.264, 5.513], [4.701, 10.44, 10.34], [2.65, 8.785, 10.255], [5.299, 6.483, 8.692], [2.772, 0.63, 7.484], [2.451, 5.909, 18.958], [8.127, -0.036, 11.469], [7.267, 3.893, 7.735], [9.726, 9.904, 8.954], [2.039, 4.93, 10.998], [4.418, 3.445, 8.184], [9.18, 8.419, 6.309], [9.658, 9.838, 5.633], [4.358, 3.107, 6.614], [4.987, 6.878, 5.602], [2.139, 1.494, 8.712], [4.728, 6.414, 14.866], [1.559, 10.446, 6.641], [0.566, 1.454, 16.624], [0.732, 6.16, 6.373], [6.57, 6.749, 6.092], [5.071, 7.962, 9.376], [3.713, 6.039, 6.265], [9.44, 8.628, 7.928], [3.912, 6.239, 7.869], [5.374, 2.582, 10.442], [4.032, 9.217, 9.527], [1.897, 4.346, 12.488], [8.556, 4.02, 8.69], [9.779, 0.637, 7.877], [4.381, 1.418, 12.566], [4.333, 5.313, 16.059], [2.232, 6.563, 5.872], [5.166, 8.804, 18.017], [5.456, 5.255, 9.76], [0.989, 8.303, 12.475], [8.434, 3.22, 10.102], [1.563, 7.851, 11.026], [7.074, 5.351, 5.442], [8.817, 5.601, 9.013], [9.771, 3.524, 12.498], [9.993, 3.36, 6.204], [7.58, 5.523, 15.766], [2.164, 0.936, 11.421], [3.708, 4.437, 5.917], [0.543, 10.147, 9.845], [3.584, 1.677, 6.525], [0.576, 4.91, 10.253], [7.146, 3.866, 6.11], [3.154, 4.04, 10.29], [2.438, 6.48, 11.103], [8.441, 10.071, 9.934], [2.9, 0.802, 12.875], [5.812, 2.971, 5.88], [1.176, 2.206, 20.151], [0.692, 6.157, 24.421], [7.695, 6.156, 24.414], [4.195, 10.038, 22.944], [5.944, 2.202, 24.044], [7.694, 10.039, 22.945], [5.944, 3.673, 22.651], [9.446, 6.201, 22.458], [9.443, 2.202, 24.051], [5.895, 6.012, 18.228], [9.522, 9.204, 19.805], [5.67, 3.717, 19.36], [5.958, 9.357, 19.834], [5.946, 6.2, 22.458], [9.445, 3.673, 22.66], [2.23, 8.498, 14.515], [5.817, 5.853, 13.804], [9.238, 0.688, 18.886], [3.234, 9.05, 17.648], [7.695, 4.787, 22.941], [7.69, 3.35, 24.471], [2.48, 8.756, 19.537], [0.695, 4.789, 22.947], [5.837, 2.03, 20.491], [4.509, 2.221, 16.237], [3.412, 6.92, 14.117], [2.354, 5.464, 16.958], [2.469, 0.516, 20.232], [8.464, 8.377, 15.718], [3.949, 5.013, 20.87], [2.441, 0.953, 22.461], [2.443, 8.926, 22.66], [9.57, 1.924, 20.353], [0.536, -0.249, 20.797], [4.794, 7.441, 20.333], [0.692, 10.04, 22.947], [5.946, 0.95, 22.461], [5.8, 5.596, 20.178], [2.44, 6.204, 22.463], [2.14, 3.992, 15.408], [4.194, 4.788, 22.942], [7.665, 5.276, 20.844], [4.196, 6.154, 24.417], [2.86, 9.953, 15.876], [9.443, 8.924, 22.655], [4.195, 3.347, 24.469], [3.715, 2.25, 20.442], [5.945, 8.922, 22.654], [2.458, 3.764, 19.939], [7.75, 9.657, 20.868], [0.357, 5.212, 16.748], [0.694, 0.907, 24.422], [4.294, -0.34, 20.863], [9.541, 5.647, 20.195], [2.444, 2.201, 24.047], [9.611, 3.701, 19.264], [7.693, 8.598, 24.472], [0.691, 8.599, 24.472], [0.861, 4.886, 20.852], [2.145, 1.628, 14.037], [2.821, 7.057, 20.492], [2.443, 7.452, 24.048], [4.195, 8.596, 24.471], [0.694, 3.35, 24.474], [10.476, 9.117, 17.924], [7.694, 0.907, 24.42], [2.48, 7.482, 16.595], [4.193, 0.905, 24.416], [2.444, 3.674, 22.658], [9.444, 0.953, 22.464], [5.945, 7.45, 24.044], [9.443, 7.451, 24.044], [7.361, 3.159, 17.114], [9.657, 3.414, 15.155], [0.601, 6.653, 14.409], [10.318, 7.448, 20.164], [9.596, -0.17, 16.643], [8.422, 2.237, 13.892], [3.066, 9.748, 13.248], [5.52, 7.622, 15.624], [5.384, 3.803, 17.253], [6.067, 0.682, 19.167], [7.109, 3.702, 13.743], [7.739, 2.396, 20.872], [7.758, 8.682, 18.604], [8.657, 6.016, 18.319], [2.83, 0.511, 18.257], [2.818, 3.626, 17.956], [8.536, 0.689, 15.155], [8.439, 9.257, 12.469], [9.052, 4.199, 17.178], [9.536, 7.974, 13.801], [0.287, 9.299, 14.896], [9.056, 1.268, 11.922], [2.59, 1.752, 16.258], [8.531, 6.067, 13.447], [0.644, 4.475, 14.102], [7.023, 7.394, 17.088]]}, "run_times": ["melt and quench of 2 cells with the learned potential PET-MAD, 64 runs (170 atoms): 4,447 to 6,312 s each on 4 vCPUs (AMD EPYC).", "r²SCAN relaxation, 128 runs (170 atoms): 335 to 3,341 s each on 16 vCPUs (AMD EPYC, Intel Xeon).", "HSE06 single point, 4 runs (170 atoms): 583 to 734 s each on 16 vCPUs (AMD EPYC)."]}